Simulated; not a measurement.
{"formula": "Na3Pm2TmSe6", "space_group": "C2/m", "property": "effective masses", "method": {"name": "r²SCAN+rVV10 without spin–orbit coupling or phonons, as the bare bands' conductivity masses, averaged over each edge's carriers at 300 K", "program": "Our DFT code and BoltzTraP2 26.3.1", "known_error": "We have no test with 4f electrons in the core, and in our tests against HSE06 with spin–orbit coupling, r²SCAN's mean masses were 8% off for the electrons of 12 semiconductors and 13% off for the holes of nine, which were mostly too light."}, "notes": ["A carrier's mass is the harmonic mean over directions.", "The distance to the next band is the least at one k-point, among the states within 0.1 eV of the edge.", "Real 4f levels, which are left out, can lie within the gap, and then take the place of a band edge.", "Coordinates of k are in the reciprocal axes of the conventional cell.", "The remaining notes are on the crystal's structure and ground state.", "Pm and Tm are calculated as trivalent, with their 4f electrons held in the core, so those moments and levels are left out. Their PAW files are pslibrary's, regenerated with an added f projector that was set by agreement with VASP.", "Tm's empty 4f level may really lie below the conduction band, and narrow the gap.", "The gap in r²SCAN+rVV10 is usually too narrow, unless a real 4f level lies inside it."], "caution": "Some of these results are doubtful; see the notes after them.", "structure": {"cell": {"a": 7.209, "b": 12.487, "c": 7.281, "beta": 109.3}, "sites": [["Na", "2a", 0, 0, 0], ["Na", "4g", 0, 0.3317, 0], ["Pm", "4h", 0, 0.1664, 0.5], ["Tm", "2d", 0, 0.5, 0.5], ["Se", "4i", 0.2552, 0, 0.7353], ["Se", "8j", 0.2403, 0.3382, 0.7358]], "relaxed_in": "r²SCAN+rVV10", "starting_structure": "a calculated one from the Alexandria database"}, "values": {"electron_mass_mₑ": 0.5, "electron_masses_by_direction_mₑ": {"along a": 0.45, "along b": 0.45, "normal to the ab plane": 0.65}, "electron_density_of_states_mass_mₑ": 1.3, "effective_density_of_conduction_states_at_300_K_per_cm3": 3.7e+19, "conduction_bottom_at": "zone-boundary point k = (0.5, 0.5, −0.5)", "distance_to_the_next_conduction_band_eV": 0.35, "hole_mass_mₑ": 0.91, "hole_masses_by_direction_mₑ": {"along b": 0.74, "along a": 0.75, "normal to the ab plane": 1.6}, "hole_density_of_states_mass_mₑ": 1.7, "effective_density_of_valence_states_at_300_K_per_cm3": 5.5e+19, "valence_top_at": "Γ", "distance_to_the_next_valence_band_eV": 0.0}, "ground_state": {"method": "r²SCAN+rVV10", "program": "our DFT code", "energy_above_hull_meV_per_atom": 4, "magnetic_order_without_4f_moments": "none"}, "notes_on_the_results": {"notes": ["Two bands meet at the valence top, to within 5 meV.", "HSE06 puts the conduction bottom at zone-boundary point k = (0, 1, 0), so the electrons' masses may differ from these."]}, "run_times": {"this_property": ["Our DFT code, r²SCAN+rVV10 single point with band energies, 6 runs (12 atoms, 36 k-points): from 13 s (bands at 63 k-points) to 37 s (bands at 283 k-points) on 16 vCPUs (Intel Xeon), summing to 2.4 min.", "BoltzTraP2, band interpolation and Boltzmann transport (12 atoms, 6 bands, 702 irreducible k-points): 35 s on 4 vCPUs (Intel Xeon).", "Together these used 40 vCPU-minutes."]}}